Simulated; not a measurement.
{"material": "amorphous SiO₂/largely crystalline HfO₂ with an oxide layer of 50% Al and 50% Lu", "family": "dipole layers between amorphous silica and largely crystalline hafnia", "design": {"dopant": "Al", "codopant": "Lu", "share": 50}, "added_cations_1e14_per_cm2": {"Al": 3.63, "Lu": 3.63}, "method": "Learned potentials made this structure. NEP89 quenched the two films, and PET-MAD relaxed them, and then, with every mass set to 25 u, melted the middle of the stack at 5000 K, held it at 3200 K for 4.5 ps, cooled it to 1400 K in 9 ps and then to 100 K, and relaxed it. r²SCAN at 500 eV (PAW, Γ point, dipole correction) then relaxed it for up to 12 steps, towards 0.12 eV/Å. Atoms tagged 0 stayed where the potentials put them, and those tagged 2 moved as one body. The undoped stacks' and crystalline oxides' values were calculated beforehand in the DFT code, with the same PAW files. A threshold shift is the vacuum step of a blank, which is the same stack with a layer of HfO₂, less this stack's.", "check_against_measurements": "This method missed its check: for six elements, differences between mean shifts were 0.32 V off, where 0.25 was allowed and predicting no change gives 0.44. That supports a large change's direction, and not its size. The other quantities are unchecked. Measured with Al alone, in other stacks: +40 mV for each 10¹⁴/cm² (Suarez-Segovia et al., IEEE Electron Device Letters), and +0.12 V for 0.56 nm of its oxide (Zheng et al., IEEE Transactions on Electron Devices, 2022). No measured shift was compared for Lu.", "limits": "There is no silicon channel, gate metal or fixed charge, and the layer was put at the interface by hand. The potentials have no explicit long-range electrostatics. PET-MAD's energies favour large dipoles more than r²SCAN's do, so it probably exaggerates differences between layers. The slab's free faces can set its gap. The melt's height is fixed by an assumed volume for each oxide, which the added thickness mostly repeats.", "note": "This is one small glass. Its step scatters from glass to glass by 0.6 to 1.2 V, depending on the layer, so only the mean of many is a prediction. A state's shares are as the DFT code divides it among the atoms, and another division would give other shares.", "zero_of_the_shifts": "The blank only adds HfO₂ to HfO₂, which should shift nothing, yet its vacuum step lies 0.26 ± 0.05 V from that of the stack with no layer, for an unknown cause. So the zero of these shifts is unsure by about that much, and those from the blank were mostly more negative than the measured ones. This layer's mean shift is negative from the blank and positive from the stack with no layer, so the calculation doesn't show which way it moves a threshold.", "threshold_shift_of_all_cells_V": {"mean": -0.135, "standard_error": 0.084, "cells": 128, "mean_from_the_stack_with_no_layer": 0.13}, "r2SCAN": {"vacuum_step_hafnia_less_silica_eV": -2.936, "slab_gap_eV": 3.858, "highest_filled_state_shares": {"Si": 0.02, "O": 0.93, "Hf": 0.01, "Al": 0.0, "Lu": 0.03}, "lowest_empty_state_shares": {"Si": 0.0, "O": 0.39, "Hf": 0.61, "Al": 0.0, "Lu": 0.0}, "threshold_shift_V": 1.242, "largest_force_left_eV_per_angstrom": 0.112, "dopants": {"Al": {"effective_coordination_number": 4.14, "oxygen_bond_angstrom": 1.796, "share_of_its_oxygens_on_Si": 0.35, "share_of_its_oxygens_on_Hf": 0.53}, "Lu": {"effective_coordination_number": 5.02, "oxygen_bond_angstrom": 2.209, "share_of_its_oxygens_on_Si": 0.33, "share_of_its_oxygens_on_Hf": 0.72}}, "Si_O_Si_bridges": 41, "oxygens_on_one_Si": 14, "O_O_bonds": 0}, "structure_from_the_learned_potentials": {"cell_angstrom": [10.5, 10.5, 29.0], "elements": "Si O O O O O Si O O O O O Si Si O Si O O O Si O O O Si O Si Si Si O O Si Si O Si Si Si O O O Si Si O Si O O Si O O O O O Si O Si O O O O Si O Si O Si O O O O O O O O O O O O O O O Hf Hf O O O O O Hf Hf Hf Hf O O O O O O O Hf O Hf Hf O Hf O Hf Hf O O O O O Hf O O O O O O Hf O O O Hf O O Hf Hf O Hf O O Hf O Hf Hf O Hf O O O O O O Hf Hf O O O O Al Al Lu O O O Lu Al O O Lu Lu Al O O O", "tags": "11011111001111111000010010000111011000100000100000101010101000101110011111122212122121211121221121222221222111211212211212111112221221221112221111111111111111111111", "positions_angstrom": [[10.104, 1.852, 11.979], [0.859, 5.99, 13.06], [5.498, 1.942, 7.942], [4.899, 7.702, 11.845], [8.527, 1.899, 12.386], [3.505, 8.25, 9.722], [2.548, 6.972, 9.543], [2.942, 6.905, 13.824], [8.62, 5.064, 6.842], [3.021, 6.167, 8.148], [3.46, 1.856, 12.597], [7.424, 3.677, 10.863], [4.767, 8.719, 10.602], [7.136, 2.714, 12.152], [1.626, 8.478, 12.256], [7.212, 7.101, 16.745], [6.819, 6.106, 11.545], [2.45, 4.68, 5.939], [6.457, 4.384, 8.171], [3.416, 8.642, 6.403], [3.221, 0.674, 7.582], [8.27, 5.757, 9.401], [1.993, 8.897, 7.199], [6.089, 3.212, 7.119], [3.223, 6.731, 18.139], [8.752, 9.887, 7.464], [2.376, 6.126, 6.633], [6.188, 8.374, 7.954], [5.011, 3.895, 6.116], [3.826, 1.764, 10.053], [2.071, 6.954, 12.43], [4.442, 1.247, 11.462], [9.232, 0.253, 6.164], [7.955, 5.198, 10.893], [10.287, 4.738, 12.949], [0.744, 7.982, 7.725], [3.233, 3.182, 7.934], [9.786, 8.64, 7.636], [1.043, 7.516, 9.245], [7.53, 5.58, 7.958], [8.826, 3.444, 6.743], [0.48, 1.343, 7.782], [0.002, 1.269, 6.222], [3.533, 9.895, 5.372], [2.509, 6.244, 11.012], [3.462, 3.5, 6.335], [7.404, 2.807, 6.272], [4.726, 8.61, 7.336], [8.807, 0.345, 8.783], [3.287, 2.171, 5.428], [5.786, 6.479, 14.029], [3.953, 1.818, 8.483], [0.262, 0.602, 12.726], [2.821, 0.724, 5.975], [4.363, 2.02, 15.048], [9.991, 2.781, 5.815], [5.964, 1.689, 11.702], [9.069, 2.975, 8.285], [6.232, 7.142, 12.6], [6.768, 6.92, 7.536], [9.789, 1.638, 8.842], [0.836, 6.633, 6.795], [3.019, 1.615, 14.165], [7.237, 9.408, 7.29], [4.484, 10.145, 11.289], [10.291, 1.808, 10.354], [0.288, 3.284, 12.439], [3.229, 7.18, 5.722], [1.272, 0.677, 5.461], [9.228, 5.299, 11.88], [9.909, 4.591, 14.535], [6.038, 8.648, 9.561], [0.857, 5.352, 19.4], [8.911, 5.374, 19.97], [9.14, 1.734, 19.726], [10.113, 5.322, 23.578], [2.056, 5.328, 23.618], [7.624, 3.58, 21.81], [2.568, 1.704, 18.346], [0.908, 0.072, 23.198], [1.387, 0.026, 17.955], [10.15, 3.571, 21.621], [2.057, 8.821, 23.618], [2.659, 8.177, 16.079], [4.857, 5.334, 23.559], [10.463, 0.004, 19.517], [3.488, 8.826, 22.083], [0.101, 3.514, 19.467], [0.395, 3.372, 15.842], [3.655, 8.885, 19.725], [4.859, 1.833, 23.561], [4.054, 1.796, 19.89], [10.15, 7.074, 21.622], [4.899, 7.078, 21.601], [1.263, 1.754, 19.908], [9.247, 3.671, 17.868], [8.741, 5.329, 22.106], [7.209, 8.388, 12.903], [8.74, 1.83, 22.105], [0.908, 7.074, 23.2], [7.626, 7.081, 21.81], [6.149, 0.082, 23.193], [4.858, 8.831, 23.557], [2.18, 8.576, 17.991], [0.909, 3.573, 23.2], [2.37, 0.074, 21.8], [4.898, 3.577, 21.605], [6.819, 3.141, 18.946], [7.926, 8.039, 15.656], [5.291, 9.125, 15.004], [6.15, 3.58, 23.192], [1.147, 2.948, 17.733], [6.202, 8.672, 19.591], [7.298, 5.331, 23.622], [9.609, 1.749, 16.212], [2.372, 3.577, 21.803], [10.113, 8.83, 23.577], [4.346, 7.316, 15.256], [7.265, 5.471, 16.527], [2.059, 1.823, 23.617], [6.052, 5.524, 19.265], [6.15, 7.081, 23.19], [5.68, 7.503, 17.149], [0.479, 7.557, 17.499], [4.797, 7.069, 19.381], [7.735, 4.887, 18.445], [1.497, 5.114, 16.31], [3.489, 1.826, 22.086], [7.3, 1.833, 23.628], [7.622, 0.083, 21.811], [4.937, 3.751, 19.544], [7.297, 8.833, 23.623], [3.488, 5.329, 22.085], [5.066, 10.39, 19.453], [2.369, 7.076, 21.798], [8.74, 8.832, 22.104], [8.971, 8.909, 20.019], [3.779, 5.318, 20.088], [9.075, 10.204, 17.891], [4.897, 0.08, 21.604], [10.117, 1.823, 23.574], [10.148, 0.07, 21.618], [10.268, 7.03, 19.394], [8.153, 1.8, 17.74], [6.721, 2.417, 16.469], [7.512, 0.057, 15.103], [6.714, 0.22, 18.259], [4.272, 5.367, 15.981], [3.016, 5.138, 17.212], [1.229, 9.786, 13.37], [1.005, 7.009, 15.283], [0.258, 8.946, 14.632], [3.648, 3.59, 17.985], [8.129, 7.315, 18.137], [5.546, 0.576, 16.049], [6.973, 9.017, 14.476], [4.037, 0.28, 17.74], [0.973, 8.659, 19.733], [9.47, 10.168, 15.734], [5.825, 3.972, 15.229], [7.746, 9.122, 18.754], [1.823, 2.557, 14.802], [2.546, 0.084, 14.249], [6.682, 3.534, 13.446]]}, "structure_after_r2SCAN": {"cell_angstrom": [10.5, 10.5, 29.0], "elements": "Si O O O O O Si O O O O O Si Si O Si O O O Si O O O Si O Si Si Si O O Si Si O Si Si Si O O O Si Si O Si O O Si O O O O O Si O Si O O O O Si O Si O Si O O O O O O O O O O O O O O O Hf Hf O O O O O Hf Hf Hf Hf O O O O O O O Hf O Hf Hf O Hf O Hf Hf O O O O O Hf O O O O O O Hf O O O Hf O O Hf Hf O Hf O O Hf O Hf Hf O Hf O O O O O O Hf Hf O O O O Al Al Lu O O O Lu Al O O Lu Lu Al O O O", "tags": "11011111001111111000010010000111011000100000100000101010101000101110011111122212122121211121221121222221222111211212211212111112221221221112221111111111111111111111", "positions_angstrom": [[10.183, 1.675, 11.938], [0.867, 5.877, 12.872], [5.498, 1.942, 7.942], [4.934, 7.537, 11.788], [8.602, 1.528, 12.283], [3.5, 8.222, 9.728], [2.549, 6.948, 9.512], [3.029, 6.537, 13.692], [8.62, 5.064, 6.842], [3.021, 6.167, 8.148], [3.597, 1.786, 12.548], [7.684, 3.408, 10.742], [4.781, 8.622, 10.599], [7.291, 2.453, 12.008], [1.858, 8.308, 12.17], [7.398, 6.791, 16.501], [6.64, 5.706, 11.33], [2.45, 4.68, 5.939], [6.457, 4.384, 8.171], [3.416, 8.642, 6.403], [3.221, 0.674, 7.582], [8.326, 5.685, 9.385], [1.993, 8.897, 7.199], [6.089, 3.212, 7.119], [3.437, 6.454, 17.942], [8.752, 9.887, 7.464], [2.376, 6.126, 6.633], [6.188, 8.374, 7.954], [5.011, 3.895, 6.116], [3.838, 1.655, 10.042], [2.171, 6.752, 12.316], [4.52, 1.127, 11.398], [9.232, 0.253, 6.164], [7.974, 4.991, 10.803], [10.262, 4.661, 12.911], [0.744, 7.982, 7.725], [3.233, 3.182, 7.934], [9.786, 8.64, 7.636], [1.047, 7.513, 9.248], [7.53, 5.58, 7.958], [8.826, 3.444, 6.743], [0.48, 1.343, 7.782], [0.002, 1.269, 6.222], [3.533, 9.895, 5.372], [2.575, 6.077, 10.891], [3.462, 3.5, 6.335], [7.404, 2.807, 6.272], [4.726, 8.61, 7.336], [8.807, 0.345, 8.783], [3.287, 2.171, 5.428], [5.882, 6.146, 13.848], [3.953, 1.818, 8.483], [0.436, 0.455, 12.663], [2.821, 0.724, 5.975], [4.509, 1.792, 14.976], [9.991, 2.781, 5.815], [6.06, 1.525, 11.538], [9.069, 2.975, 8.285], [6.258, 6.816, 12.402], [6.768, 6.92, 7.536], [9.789, 1.638, 8.842], [0.836, 6.633, 6.795], [3.162, 1.452, 14.079], [7.237, 9.408, 7.29], [4.513, 10.021, 11.349], [10.389, 1.769, 10.33], [0.193, 3.148, 12.51], [3.229, 7.18, 5.722], [1.272, 0.677, 5.461], [9.122, 5.216, 11.932], [10.046, 4.624, 14.541], [6.051, 8.604, 9.568], [1.117, 5.038, 19.168], [9.168, 5.073, 19.729], [9.391, 1.444, 19.49], [10.391, 5.006, 23.329], [2.334, 5.011, 23.368], [7.902, 3.263, 21.56], [2.801, 1.4, 18.104], [1.186, -0.244, 22.949], [1.611, -0.266, 17.73], [10.429, 3.255, 21.372], [2.335, 8.505, 23.368], [2.824, 7.903, 15.875], [5.136, 5.017, 23.31], [10.702, -0.298, 19.258], [3.767, 8.51, 21.834], [0.342, 3.21, 19.222], [0.52, 3.186, 15.693], [3.911, 8.579, 19.51], [5.137, 1.517, 23.312], [4.308, 1.476, 19.645], [10.428, 6.757, 21.372], [5.177, 6.762, 21.352], [1.525, 1.456, 19.678], [9.49, 3.408, 17.608], [9.019, 5.013, 21.856], [7.353, 7.967, 12.667], [9.019, 1.513, 21.856], [1.187, 6.758, 22.951], [7.904, 6.765, 21.561], [6.427, -0.235, 22.944], [5.136, 8.515, 23.308], [2.421, 8.302, 17.775], [1.188, 3.257, 22.951], [2.648, -0.243, 21.55], [5.176, 3.26, 21.356], [7.082, 2.864, 18.703], [8.093, 7.73, 15.407], [5.462, 8.793, 14.788], [6.429, 3.264, 22.943], [1.355, 2.624, 17.5], [6.457, 8.363, 19.347], [7.576, 5.015, 23.373], [9.77, 1.511, 15.957], [2.651, 3.26, 21.554], [10.392, 8.514, 23.328], [4.479, 7.004, 15.068], [7.44, 5.16, 16.299], [2.338, 1.507, 23.368], [6.295, 5.211, 19.036], [6.429, 6.765, 22.941], [5.877, 7.192, 16.948], [0.688, 7.276, 17.307], [5.055, 6.763, 19.125], [7.983, 4.621, 18.205], [1.67, 4.862, 16.19], [3.768, 1.51, 21.836], [7.579, 1.516, 23.378], [7.9, -0.233, 21.562], [5.189, 3.439, 19.296], [7.576, 8.516, 23.374], [3.767, 5.012, 21.836], [5.306, 10.073, 19.208], [2.648, 6.76, 21.549], [9.018, 8.516, 21.855], [9.212, 8.605, 19.761], [4.034, 4.997, 19.839], [9.298, 9.918, 17.63], [5.175, -0.237, 21.355], [10.396, 1.507, 23.325], [10.427, -0.246, 21.369], [10.537, 6.725, 19.163], [8.349, 1.522, 17.504], [6.91, 2.084, 16.249], [7.651, -0.26, 14.784], [6.947, -0.089, 18.02], [4.439, 5.083, 15.833], [3.193, 4.849, 17.058], [1.424, 9.606, 13.252], [1.097, 6.715, 15.116], [0.45, 8.711, 14.466], [3.86, 3.289, 17.774], [8.344, 6.999, 17.874], [5.73, 0.253, 15.804], [7.129, 8.674, 14.209], [4.256, -0.068, 17.51], [1.22, 8.367, 19.52], [9.609, 9.951, 15.438], [5.974, 3.683, 15.069], [7.988, 8.817, 18.492], [1.963, 2.387, 14.673], [2.718, -0.086, 14.154], [6.891, 3.282, 13.309]]}, "run_times": ["melt and quench of 2 cells with the learned potential PET-MAD, 64 runs (164 atoms): 1,995 to 9,779 s each on 4 vCPUs (AMD EPYC, Intel Xeon).", "r²SCAN relaxation, 128 runs (164 atoms): 112 to 1,323 s each on 16 vCPUs (AMD EPYC, Intel Xeon).", "HSE06 single point, 4 runs (164 atoms): 465 to 847 s each on 16 vCPUs (AMD EPYC, Intel Xeon)."]}